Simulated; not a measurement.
{"formula": "MoRhPt3", "space_group": "Cm", "property": "optical response and colour of a metal", "method": {"name": "r²SCAN", "program": "dft", "known_error": "In our tests on 21 metals, its reflectance near 633 nm missed the measured one by 4 percentage points in the median, but by 19 to 28 in copper, TiN and AuAl₂, and in an earlier test by 38 in VN."}, "notes": ["The spectrum is that of independent particles, without local fields or spin–orbit coupling. The free electrons' damping isn't calculated, but taken as 0.1 eV. The transitions between bands are smeared by 0.1 eV, and their lifetimes, which would smooth peaks and dips, are left out.", "A reflectance is a flat surface's at normal incidence, and the colour is that of its mirror reflection in daylight. They and ε are means over polarisations. The film is free-standing and has that mean ε, and the sunlight is AM1.5G. The sphere is far smaller than the wavelength, and a value for a range is a mean over photon energy.", "The lowest plasmon is taken as the first energy at which ε₁ rises through zero with an ε₂ under 2, or under 5 if that zero is sharp."], "structure": {"cell": {"a": 14.178, "b": 3.881, "c": 5.532, "beta": 100.43}, "sites": [["Mo", "2a", 0, 0, 0], ["Mo", "2a", 0.2186, 0, 0.5999], ["Rh", "2a", 0.4092, 0, 0.7205], ["Rh", "2a", 0.7992, 0, 0.4124], ["Pt", "2a", 0.0096, 0, 0.5152], ["Pt", "2a", 0.2025, 0, 0.1028], ["Pt", "2a", 0.4131, 0, 0.213], ["Pt", "2a", 0.6063, 0, 0.8066], ["Pt", "2a", 0.6082, 0, 0.3088], ["Pt", "2a", 0.8069, 0, 0.9028]], "relaxed_in": "r²SCAN", "starting_structure": "a calculated one from the Alexandria database"}, "values": {"unscreened_plasma_energy_of_free_electrons_eV": 3.06, "least_unscreened_plasma_energy_over_polarisations_eV": 2.68, "polarisation_of_plasmon_and_onset": "in the direction in which the crystal conducts best", "lowest_plasmon_eV": null, "interband_onset_eV": null, "reflectance_percent": {"450 nm": 70, "550 nm": 69, "633 nm": 69, "650 nm": 69}, "permittivity_at_633_nm": {"ε1": -5.7, "ε2": 48}, "interband_ε2": {"0.5 eV": 127, "0.75 eV": 97, "1 eV": 74, "1.25 eV": 65, "1.5 eV": 55, "2 eV": 47, "3 eV": 25, "5 eV": 6.6}, "plasmonic_quality_−ε1/ε2_at_633_nm": 0.12, "colour_CIELAB": {"L*": 87, "a*": 0, "b*": 0, "C*": 1}, "sunlight_absorbed_by_an_opaque_piece_percent": 30, "daylight_through_a_10_nm_film_percent": 8, "width_of_hyperbolic_range_eV": 0.0, "absorption_of_a_small_sphere_in_water_um2_per_um3": {"400 to 700 nm": 7.0, "700 to 1350 nm": 2.4}, "mean_interband_ε2_from_800_to_2500_nm": 80}, "ground_state": {"method": "r²SCAN", "program": "dft", "energy_above_hull_meV_per_atom": 38, "magnetic_order": "none"}, "notes_on_the_results": {"notes": ["The free electrons' plasma energy is 3.06 eV (3.7 at 3° from c, 2.7 nearly perpendicular to the bc plane and 2.7 along b). The plasmon is given for light polarised in the direction in which the crystal conducts best. That polarisation's ε₁ first rises through zero at 0.55 eV, but with an ε₂ of 125 that is too damped to count as a plasmon. That polarisation has no plasmon up to 24 eV.", "For light polarised in the direction in which the crystal conducts best, the ε₂ of the transitions between bands is already over 1 at 0.3 eV, the lowest energy that is looked at, so no onset is given.", "At 633 nm, depending on the polarisation, the reflectance runs from 67 to 71%, a contrast of 3 points by the unrounded values.", "The absorption of a small sphere of it in water has no strong, clear peak between 0.5 and 5 eV, but rises to 69 μm² per μm³ by 5 eV. The sphere's plasmon needs ε₁ near −3.5 and a small ε₂.", "From 1.12 eV to 1.88 eV, ε₁ is negative for one polarisation and positive for another, and that is the widest of several such stretches. But to count as hyperbolic it has to be larger in size than ε₂ in both, and no such range is 0.05 eV wide. Within that stretch it comes nearest at 1.72 eV, where ε is −9.6 + 53i at 25° from c and 4.6 + 50i at 14° from a."]}, "run_times": {"this_property": ["r²SCAN single point with independent-particle optics (10 atoms, 392 k-points, 196-point k-mesh for the optics, 182 bands, k·p interpolation between the k-points): 6.4 min on 4 vCPUs (Intel Xeon)."]}}